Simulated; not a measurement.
{"formula": "BP", "space_group": "F-43m", "property": "point defect", "of": {"defect": "N on P's site"}, "method": {"name": "HSE06 supercell at one k-point, with the atoms relaxed from where r²SCAN left them after a search in PBEsol, and corrected for its size, with r²SCAN's changes of energy in a larger supercell of 128 atoms", "program": "VASP 6.6.1, with our DFT code for the band gap and the permittivities, and pydefect 0.10.1 for the correction", "known_error": "This sort of defect wasn't checked systematically, but donors' levels deeper than 0.1 eV were 0.3 eV from measured ones on average, and anion vacancies' 0.5 eV; those tests had no larger supercell and no relaxation in the hybrid."}, "notes": ["An electron that might trap itself beside it wasn't sought. Only the nearest neighbours are listed, so longer bonds may be left out.", "The remaining notes are on the crystal's structure and ground state.", "The gap in r²SCAN is typically 20 to 30% too narrow, by our tests."], "values": {"host_band_gap_eV": 1.96, "stable_charges": [0], "transition_levels": []}, "structure": {"cell": {"a": 4.537}, "sites": [["B", "4a", 0, 0, 0], ["P", "4c", 0.25, 0.25, 0.25]], "relaxed_in": "r²SCAN", "starting_structure": "a measured one from the Crystallography Open Database"}, "ground_state": {"method": "r²SCAN", "program": "our DFT code", "energy_above_hull_meV_per_atom": 0, "magnetic_order": "none"}, "notes_on_the_results": {"notes": ["Charges from +2 to −2 were calculated, in a supercell of 54 atoms whose images lie 9.6 Å apart. There, at one mean-value k-point, away from Γ, VASP relaxed 14 defect structures with PBEsol, and then, with r²SCAN, the best at each charge that the defect held. A relaxation stops, often at its first step in the second functional, once it is predicted to gain under 4 meV more in the first or 8 meV in the second, and that gain is counted. One that runs out of steps may have up to 50 meV left. The size correction (after Kumagai and Oba) uses a static permittivity of 8.8.", "VASP then relaxed the perfect cell and three of the defect's structures in HSE06, on the same lattice. The perfect cell's atoms hardly moved. The valence-band top is the perfect cell's highest level, moved by r²SCAN's step from its k-point to the true top, and the gap of 2.0 eV is HSE06's by our DFT code.", "With r²SCAN, VASP also relaxed the states that are stable or nearly so in a larger supercell, of 128 atoms whose images lie 12.8 Å apart, and corrected them likewise. That changed their energies by −0.17 eV at 0. HSE06 wasn't run in that cell, and its energies at those charges are given the same changes.", "The defect is neutral at every Fermi level, with no level found in the gap. No positive state was found to be stable in the gap. No negative state was found to be stable in the gap.", "Counting from the valence-band top, the study from r²SCAN's energies, in the same gap, has no level in the gap.", "At a charge of 0, it has 4 B at 1.70 to 1.73 Å, where P had 4 B at 1.96 Å.", "The defect's own relaxation in HSE06 gained 0.00 eV at 0, 0.00 eV at −1 and 0.01 eV at −2."]}, "run_times": {"this_property": ["Our DFT code, r²SCAN single point (2 atoms, 7×7×7 k-mesh): 2 s on 4 vCPUs (AMD EPYC).", "Our DFT code, HSE06 single point with band energies (2 atoms, 9×9×9 k-mesh, bands at 3 k-points): 10 s on 16 vCPUs (AMD EPYC).", "Our DFT code, r²SCAN single point with band energies (2 atoms, 9×9×9 k-mesh, bands at 4 k-points): 2 s on 4 vCPUs (AMD EPYC).", "Our DFT code, r²SCAN DFPT Γ-point phonons, permittivity and Born charges with their ground state (2 atoms, 7×7×7 k-mesh, 7×7×7 k-mesh for the density and further k-points of its own for the field's response): 4 s on 4 vCPUs (AMD EPYC).", "pydefect, finite-size charge corrections, 17 runs: 2 to 3 s each on 4 vCPUs, summing to 38 s.", "Its runs, timed or not, include those on the perfect crystal, and the semilocal search for the defect's structures."]}}